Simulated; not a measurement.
{"formula": "Y4MgMn3O12", "space_group": "P-1", "property": "dielectric response", "method": {"name": "r²SCAN+U (U = 1.7 eV on Mn) finite displacements for the vibrations and the Born charges, by forces and Berry phases, and HSE06 perturbation theory for the electronic permittivity, at 0 K, in its magnetic order", "program": "dft", "known_error": "In our tests of this method on magnetic insulators in which HSE06 gave a value, most of them with a U, the electronic permittivity was typically 5% from the measured one (12 crystals, whose mean errors reached 10%), and the static one typically 7% (15, many measured at room temperature, whose mean errors reached 21%)."}, "notes": ["Perturbation theory here doesn't take r²SCAN with spin, so the electronic permittivity is HSE06's, on the same structure.", "The indices and the reflectance, at normal incidence, hold well below the gap and above the vibrations, and the polarisability is by Clausius and Mossotti's relation. A single permittivity is a mean over directions, and the single index and the reflectance follow from the mean electronic permittivity. The principal indices are listed lowest first, and the birefringence is their spread.", "Tensors have x along a and y in the plane of a and b, and a Born tensor is that of the atom at its site's listed position, with a row for each direction of the field. An element's sites are numbered in the structure's order.", "The listed frequencies are harmonic, at Γ and transverse, with each degenerate set given once. Stability away from Γ wasn't calculated.", "The remaining notes are on the crystal's structure and ground state.", "In our tests on oxides, the gap in r²SCAN with a U missed measured ones by 0.5 eV on average, and was about as often too wide as too narrow.", "r²SCAN+U can choose the wrong magnetic order, or give one to a crystal that really has none."], "caution": "Some of these results are doubtful; see the notes after them.", "structure": {"cell": {"a": 5.25, "b": 5.606, "c": 7.553, "alpha": 89.69, "beta": 89.55, "gamma": 89.34}, "sites": [["Y", "2i", 0.0211, 0.5743, 0.7534], ["Y", "2i", 0.4849, 0.0699, 0.7498], ["Mg", "1a", 0, 0, 0], ["Mn", "1b", 0, 0, 0.5], ["Mn", "1e", 0.5, 0.5, 0], ["Mn", "1h", 0.5, 0.5, 0.5], ["O", "2i", 0.1041, 0.0348, 0.2568], ["O", "2i", 0.2071, 0.3199, 0.5574], ["O", "2i", 0.2068, 0.3135, 0.9474], ["O", "2i", 0.3039, 0.8123, 0.5528], ["O", "2i", 0.3176, 0.7907, 0.9418], ["O", "2i", 0.3871, 0.5386, 0.2404]], "relaxed_in": "r²SCAN+U (U = 1.7 eV on Mn)", "starting_structure": "a guess, made by putting other elements into another crystal's structure, and relaxing or resizing it with learned potentials"}, "values": {"static_permittivity": 17.5, "electronic_permittivity": 5.03, "ionic_permittivity": 12.5, "refractive_index": 2.24, "principal_refractive_indices": [2.206, 2.225, 2.298], "birefringence": 0.093, "reflectance_below_the_gap": 0.147, "electronic_polarisability_Å3_per_formula_unit": 30.4, "static_permittivity_tensor": [[19.0, 0.1, -1.3], [0.1, 15.1, -0.3], [-1.3, -0.3, 18.6]], "electronic_permittivity_tensor": [[5.02, 0.07, -0.13], [0.07, 4.9, -0.07], [-0.13, -0.07, 5.19]], "born_charges_e": [{"site": "Y1", "mean": 3.82, "tensor": [[4.55, -0.63, 0.01], [0.05, 3.26, -0.23], [-0.29, -0.4, 3.65]]}, {"site": "Y2", "mean": 3.88, "tensor": [[3.58, 0.3, 0.04], [0.08, 4.39, -0.03], [-0.05, 0.43, 3.67]]}, {"site": "Mg", "mean": 2.44, "tensor": [[2.41, 0.28, -0.42], [-0.24, 2.6, 0.03], [0.26, 0.15, 2.32]]}, {"site": "Mn1", "mean": 3.24, "tensor": [[3.79, -0.12, -0.02], [-0.04, 2.91, -0.78], [-0.21, -0.1, 3.03]]}, {"site": "Mn2", "mean": 3.74, "tensor": [[3.53, 0.02, -0.1], [-0.21, 3.63, -0.07], [-0.76, 0.39, 4.07]]}, {"site": "Mn3", "mean": 3.41, "tensor": [[3.83, -0.42, -0.81], [0.5, 2.91, -0.75], [-0.61, 0.14, 3.49]]}, {"site": "O1", "mean": -2.37, "tensor": [[-2.45, 0.18, 0.26], [0.32, -2.15, 0.17], [0.39, 0.12, -2.51]]}, {"site": "O2", "mean": -2.42, "tensor": [[-3.08, -0.05, 0.55], [-0.96, -2.16, 0.39], [0.14, -0.08, -2.01]]}, {"site": "O3", "mean": -2.25, "tensor": [[-2.64, -0.3, 0.05], [-0.31, -2.18, 0.04], [-0.19, -0.02, -1.94]]}, {"site": "O4", "mean": -2.42, "tensor": [[-2.66, 0.48, -0.26], [0.61, -2.49, -0.01], [-0.03, -0.25, -2.11]]}, {"site": "O5", "mean": -2.29, "tensor": [[-1.99, 0.33, -0.27], [0.33, -2.96, 0.53], [-0.34, 0.36, -1.92]]}, {"site": "O6", "mean": -2.37, "tensor": [[-2.09, -0.19, 0.29], [-0.12, -1.74, -0.07], [1.03, -0.46, -3.28]]}], "infrared_active_frequencies_cm-1": [108, 144, 162, 180, 187, 201, 212, 233, 238, 278, 300, 303, 318, 328, 332, 340, 353, 356, 382, 393, 412, 422, 434, 449, 490, 507, 520, 542, 545, 552, 564, 585, 607], "permittivity_that_each_adds": [0.01, 0.11, 0.03, 1.38, 0.98, 0.51, 1.68, 0.21, 0.93, 0.34, 0.62, 0.1, 0.3, 0.04, 0.37, 0.59, 0.03, 0.31, 0.35, 0.85, 0.08, 0.68, 0.04, 0.86, 0.24, 0.08, 0.01, 0.01, 0.21, 0.13, 0.18, 0.18, 0.08], "other_optical_frequencies_cm-1": [146, 147, 166, 179, 183, 216, 264, 275, 298, 314, 336, 344, 382, 391, 423, 455, 463, 488, 501, 509, 536, 553, 594, 636], "highest_polar_longitudinal_frequency_cm-1": 718}, "ground_state": {"method": "r²SCAN+U", "program": "dft", "energy_above_hull_meV_per_atom": 8, "magnetic_order": "ferromagnetic"}, "notes_on_the_results": {"notes": ["Of the 12.5 that the ions add to the mean permittivity, 1.68 comes from the vibration at 212 cm⁻¹ (kinetic energy 39% Y, 36% O and 21% Mn) and 1.38 from that at 180 cm⁻¹ (41% O, 30% Y and 28% Mn). The lowest vibration that adds 0.1 or more is at 144 cm⁻¹ (73% Y and 17% Mn), and adds 0.11. The polar vibrations' mean frequency, weighted by what each adds and taken over inverse squares, is 254 cm⁻¹.", "The lowest optical vibration's kinetic energy is 72% Y, 15% O and 12% Mn, and the highest one's 99% O.", "Where the gap without exact exchange is narrow or closed, as it is here, HSE06's electronic permittivity can be far off.", "The structure's symmetry forbids piezoelectricity.", "For comparison, the crystal was relaxed again and calculated wholly in PBEsol, with a U of 3.9 eV on Mn. Its volume there is 0.8% smaller. Its gap on the k-mesh is then 0.45 eV. That gives a mean electronic permittivity of 7.31 and a static one of 19.9, with the lowest vibration at 103 cm⁻¹. That relaxation, and any run in PBEsol with phonons or Berry phases, count in this record's times, but not in its values.", "The remaining notes are on the crystal's structure and ground state.", "The gap depends on the magnetic order: on the k-points of the final runs in r²SCAN+U, an order with opposed spins at +9.7 meV per Mn has a gap about 0.3 eV wider than the given order's."]}, "run_times": {"this_property": ["r²SCAN+U finite-difference Γ-point phonons with their ground state (20 atoms, 180 k-points, spin-polarised): 22 min on 16 vCPUs (AMD EPYC).", "r²SCAN+U single point with Berry-phase polarisation, 61 runs (20 atoms, 245 k-points, spin-polarised): 24 to 70 s each on 16 vCPUs (AMD EPYC), summing to 54 min.", "HSE06 single point (20 atoms, 36 k-points, spin-polarised): 5.8 min on 16 vCPUs (AMD EPYC).", "HSE06 DFPT permittivity and Born charges with their ground state (20 atoms, 36 k-points, further k-points of its own for the field's response, spin-polarised): 14 min on 32 vCPUs (AMD EPYC).", "PBEsol+U single point, 4 runs (20 atoms, spin-polarised): from 12 s (24 k-points, light settings) to 24 s (48 k-points) on 4 vCPUs (AMD EPYC), summing to 71 s.", "PBEsol+U single point, 2 runs (20 atoms, spin-polarised): 21 s (192 k-points) and 22 s (180 k-points) on 16 vCPUs (AMD EPYC).", "PBEsol+U search for the lowest filling of the orbitals, 2 runs (20 atoms, 12 k-points, spin-polarised, light settings): 9 to 15 s each on 4 vCPUs (AMD EPYC).", "PBEsol+U relaxation (20 atoms, 80 k-points, spin-polarised, 6 steps): 31 s on 16 vCPUs (AMD EPYC).", "PBEsol+U single point with band energies, 3 runs (20 atoms, 180 k-points, spin-polarised): from 27 s (bands at 30 k-points) to 37 s (bands at 297 k-points) on 16 vCPUs (AMD EPYC), summing to 98 s.", "PBEsol+U DFPT Γ-point phonons, permittivity and Born charges with their ground state (20 atoms, 180 k-points, further k-points of its own for the field's response, spin-polarised): 14 min on 16 vCPUs (AMD EPYC).", "Together these used 34 vCPU-hours."]}}